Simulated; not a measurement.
{"formula": "RbZnRhF6", "space_group": "Imma", "property": "band gap", "method": {"name": "HSE06, without phonons or spin–orbit coupling, but for the values that name the coupling", "program": "dft", "known_error": "In our tests on 13 compounds of Ru, Rh or Os without moments, to which it gave under 2.3 eV, HSE06's gap was always wider than the measured one, by 0.35 eV on average."}, "notes": ["If this gap lies between the filled and the empty d levels of Rh, excitations within that shell can absorb light far below it."], "values": {"band_gap_eV": 3.66, "gap_type": "direct", "valence_top_at": "Γ", "conduction_bottom_at": "Γ", "least_direct_gap_eV": 3.66, "band_gap_with_spin_orbit_eV": 3.6}, "structure": {"cell": {"a": 7.27, "b": 7.262, "c": 10.525}, "sites": [["Rb", "4e", 0, 0.25, 0.5988], ["Zn", "4c", 0.25, 0.25, 0.25], ["Rh", "4a", 0, 0, 0], ["F", "4e", 0, 0.25, 0.3174], ["F", "4e", 0, 0.25, 0.9233], ["F", "16j", 0.2024, 0.0462, 0.121]], "relaxed_in": "r²SCAN", "starting_structure": "a calculated one from the Alexandria database"}, "ground_state": {"method": "r²SCAN", "program": "dft", "energy_above_hull_meV_per_atom": 0, "band_gap_eV": 1.81, "magnetic_order": "none"}, "notes_on_the_results": {"notes": ["The gap with spin–orbit coupling is HSE06's, less the 0.06 eV that the coupling takes from the gap in r²SCAN on this structure."]}, "run_times": {"this_property": ["HSE06 single point with band energies (18 atoms, 48 k-points, bands at 4 k-points): 33 s on 16 vCPUs (AMD EPYC).", "r²SCAN+SOC single point with band energies (18 atoms, 48 k-points, with a search for the band edges over many further k-points): 16 s on 16 vCPUs (AMD EPYC).", "Together these used 13 vCPU-minutes.", "Of these, the runs added for a study of the band edges with spin–orbit coupling (methods run: r²SCAN+SOC) used 4.3 vCPU-minutes.", "A calculation may also rest on runs that weren't added for it."]}}